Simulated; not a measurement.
{"formula": "La5Ag3", "space_group": "P4/mmm", "property": "electric field gradients and quadrupole couplings", "method": {"name": "r²SCAN", "program": "dft", "known_error": "These runs use the DFT code's usual PAW data, as the ground state did."}, "notes": ["The gradients are for atoms at rest. Vzz is the tensor's principal value of largest size. A coupling is the size of eQVzz/h, for the isotope's tabulated quadrupole moment Q (Stone, IAEA, INDC(NDS)-0833, 2021). A site's number counts its element's sites in the structure's order.", "The gradients are those of the magnetic state, whose order, uneven filling of the orbitals or slight distortion can give a site a gradient or an asymmetry that the structure's symmetry forbids. Where it makes a site's atoms differ, the largest is given. An NQR line leaves out the hyperfine field of that order, which would split it.", "The remaining notes are on the crystal's structure and ground state.", "r²SCAN can give a metal moments that are too large, or that the real one lacks, and can choose the wrong order."], "caution": "Some of these results are doubtful; see the notes after them.", "structure": {"cell": {"a": 3.83, "c": 16.703}, "sites": [["La", "1a", 0, 0, 0], ["La", "2g", 0, 0, 0.2257], ["La", "2h", 0.5, 0.5, 0.3878], ["Ag", "1b", 0, 0, 0.5], ["Ag", "2h", 0.5, 0.5, 0.1162]], "relaxed_in": "r²SCAN", "starting_structure": "a calculated one from the Alexandria database"}, "values": {"sites": {"La1": {"Vzz_1e21_V_per_m2": -0.38, "asymmetry": 0.0, "Vzz_axis": "along c", "isotope": "139La", "quadrupole_coupling_size_MHz": 1.89, "highest_NQR_line_MHz": 0.404}, "La2": {"Vzz_1e21_V_per_m2": 2.57, "asymmetry": 0.0, "Vzz_axis": "along c", "isotope": "139La", "quadrupole_coupling_size_MHz": 12.8, "highest_NQR_line_MHz": 2.74}, "La3": {"Vzz_1e21_V_per_m2": 2.08, "asymmetry": 0.0, "Vzz_axis": "along c", "isotope": "139La", "quadrupole_coupling_size_MHz": 10.4, "highest_NQR_line_MHz": 2.22}, "Ag1": {"Vzz_1e21_V_per_m2": -3.8, "asymmetry": 0.0}, "Ag2": {"Vzz_1e21_V_per_m2": -1.84, "asymmetry": 0.0}}}, "ground_state": {"method": "r²SCAN", "program": "dft", "energy_above_hull_meV_per_atom": null, "magnetic_order": "antiferromagnetic", "kind_of_order_is_decided_in_this_method": false}, "notes_on_the_results": {"notes": ["At La1, a coarser mesh of k-points changes the gradient by 20%.", "At Ag1 and Ag2, a coarser mesh of k-points may change the gradient by up to a quarter, or by 0.04 × 10²¹ V/m² where it is small.", "The remaining notes are on the crystal's structure and ground state.", "The magnetic order is undecided, since the lowest states are too close to rank with confidence.", "We don't give the energy above the hull, which is in doubt."]}, "run_times": {"this_property": ["r²SCAN single point with electric field gradients (16 atoms, 392 k-points, spin-polarised): 3.7 min on 16 vCPUs (Intel Xeon).", "r²SCAN single point with electric field gradients on a coarser k-mesh as a check (16 atoms, 196 k-points, spin-polarised): 5.2 min on 4 vCPUs (Intel Xeon).", "Together these used 80 vCPU-minutes."]}}